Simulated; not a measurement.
{"formula": "Ca11Si4O18S", "space_group": "I4/mmm", "property": "dielectric response", "method": {"name": "r²SCAN perturbation theory, at 0 K", "program": "dft", "known_error": "In our tests against measurements, in r²SCAN, electronic permittivities of main-group and closed-shell compounds were typically 4% too high (65 crystals)."}, "notes": ["The indices and the reflectance, at normal incidence, hold well below the gap and above the vibrations, and the polarisability is by Clausius and Mossotti's relation. A single permittivity is a mean over directions, and the single index and the reflectance follow from the mean electronic permittivity. The principal indices are listed lowest first, and the birefringence is their spread.", "Tensors have x along a and y in the plane of a and b, and a Born tensor is that of the atom at its site's listed position, with a row for each direction of the field. An element's sites are numbered in the structure's order.", "The listed frequencies are harmonic, at Γ and transverse, with each degenerate set given once, and a negative one is imaginary. Stability away from Γ wasn't calculated.", "The remaining notes are on the crystal's structure and ground state.", "A measured crystal that otherwise matches it is reported with a distortion to a lower symmetry, which the calculated one lacks.", "The gap in r²SCAN is typically 20 to 30% too narrow, by our tests."], "values": {"static_permittivity": null, "electronic_permittivity": 3.13, "ionic_permittivity": null, "refractive_index": 1.77, "principal_refractive_indices": [1.764, 1.764, 1.777], "birefringence": 0.014, "reflectance_below_the_gap": 0.077, "electronic_polarisability_Å3_per_formula_unit": 47.5, "static_permittivity_tensor": null, "electronic_permittivity_tensor": [[3.11, 0, 0], [0, 3.11, 0], [0, 0, 3.16]], "born_charges_e": [{"site": "Ca1", "mean": 2.41, "tensor": [[2.49, 0, 0], [0, 2.49, 0], [0, 0, 2.27]]}, {"site": "Ca2", "mean": 2.35, "tensor": [[2.46, 0, 0], [0, 1.94, 0], [0, 0, 2.64]]}, {"site": "Ca3", "mean": 2.4, "tensor": [[2.24, 0, 0], [0, 2.44, 0.06], [0, 0.1, 2.5]]}, {"site": "Si", "mean": 3.06, "tensor": [[3.1, 0.09, 0], [0.09, 3.1, 0], [0, 0, 3.0]]}, {"site": "O1", "mean": -2.26, "tensor": [[-2.07, 0, 0], [0, -2.07, 0], [0, 0, -2.65]]}, {"site": "O2", "mean": -2.01, "tensor": [[-1.77, 0.11, 0], [0.16, -2.57, 0], [0, 0, -1.68]]}, {"site": "O3", "mean": -2.0, "tensor": [[-1.81, -0.08, 0.3], [-0.08, -1.81, 0.3], [0.3, 0.3, -2.36]]}, {"site": "S", "mean": -1.98, "tensor": [[-1.99, 0, 0], [0, -1.99, 0], [0, 0, -1.95]]}], "infrared_active_frequencies_cm-1": [48, 81, 116, 143, 169, 184, 190, 197, 220, 226, 254, 260, 275, 316, 322, 341, 384, 491, 513, 528, 552, 857, 906, 912, 951], "permittivity_that_each_adds": null, "other_optical_frequencies_cm-1": [-62, 49, 61, 88, 127, 149, 157, 167, 171, 178, 195, 196, 203, 204, 229, 229, 234, 259, 259, 260, 269, 281, 291, 293, 314, 315, 353, 366, 373, 412, 428, 433, 488, 500, 508, 515, 530, 551, 555, 582, 852, 859, 869, 897, 904, 911, 939, 969], "highest_polar_longitudinal_frequency_cm-1": 985}, "measured": ["Measured on Ca11(SiO4)4O2S (jasmundite, I-4m2): refractive index 1.75 (at 589 nm)."], "structure": {"cell": {"a": 10.425, "c": 8.829}, "sites": [["Ca", "2a", 0, 0, 0], ["Ca", "4c", 0, 0.5, 0], ["Ca", "16n", 0, 0.2492, 0.3011], ["Si", "8h", 0.2107, 0.2107, 0], ["O", "4d", 0, 0.5, 0.25], ["O", "16l", 0.1813, 0.3642, 0], ["O", "16m", 0.1446, 0.1446, 0.149], ["S", "2b", 0, 0, 0.5]], "relaxed_in": "r²SCAN", "starting_structure": "a measured one from the Crystallography Open Database"}, "ground_state": {"method": "r²SCAN", "program": "dft", "energy_above_hull_meV_per_atom": 21, "magnetic_order": "none"}, "notes_on_the_results": {"notes": ["The static permittivity is too unsure to count as a result. A vibration at Γ is imaginary, at 62i cm⁻¹, so in r²SCAN the crystal would distort, unless zero-point motion or heat holds it. The ions' response holds only at a minimum. Moving the atoms along the vibration at 62i cm⁻¹ would lower the space group to C2/m, or further, depending on how its components are combined. As calculated, the static permittivity would be 65.9 in the plane of a and b and 14.4 along c, with a mean of 48.7.", "The lowest optical vibration's kinetic energy is 51% O and 46% Ca, and the highest one's 60% O and 40% Si.", "By site, the lowest vibration's kinetic energy is 46% Ca3, 34% O1 and 11% O2.", "The structure's symmetry forbids piezoelectricity.", "The remaining notes are on the crystal's structure and ground state.", "The crystal's relaxation began in space group I-4m2 with 34 atoms in the primitive cell, and ended within 0.03 Å of the higher symmetry of space group I4/mmm."]}, "run_times": {"this_property": ["r²SCAN DFPT Γ-point phonons, permittivity and Born charges with their ground state (34 atoms, 3×3×3 k-mesh, further k-points of its own for the field's response): 97 s on 16 vCPUs (AMD EPYC)."]}}